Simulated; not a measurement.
{"property": "XPS core-level shifts at a defect", "host": "β-Ga₂O₃", "formula": "Ga2O3", "space_group": "C2/m", "defect": "Li on a site of Ga next to a vacancy of O", "symbol": "Li_Ga–v_O(-2)", "charge": -2, "series": ["Core-level shifts of Li in β-Ga₂O₃", "Core-level shifts of the host's atoms around a guest on a site of Ga next to a vacancy of O in β-Ga₂O₃"], "method": "Every value is calculated by DFT, and not measured, in the plane-wave PAW program VASP 6.6.1. The cell has 170 sites, on a lattice from r²SCAN in our DFT code, with one mean-value k-point, a cutoff of 410 eV, a finer grid for the density than usual and the PAW files Ga_d_GW, Li_GW and O. The start is the lowest state of this charge in an earlier search of many sites, shapes and spins, in r²SCAN and HSE06. Its relaxation is in the meta-GGA r²SCAN, as a closed shell. That state's bonds, charges and core levels are used to choose at most three atoms, within 5.5 Å of the defect. On that structure, r²SCAN, the screened hybrid HSE06 and the GGA PBEsol give each one's binding energy as the difference of two total energies (ΔSCF), without and with a whole core hole. Its electron leaves the cell, the valence electrons relax, and the atoms and the other core electrons are held. The hole has no spin, and there is no spin–orbit coupling. Such an energy holds a constant of the PAW file, so only its shift is given, from a reference in the same supercell. Our own code aligns each cell with the perfect one by its far atoms' core levels, and takes out the potential of a charged defect's images, as Kumagai and Oba's point charges (Phys. Rev. B 89, 195205) in the crystal's calculated static permittivity. Bader charges are from critic2, with the smooth valence density summed in the whole density's basins, so they can differ from all-electron ones. The warm-ups start from neutral atoms' density, which in a charged cell draws a harmless warning from VASP's mixer (BRMIX).", "definitions": "A positive shift is to a higher binding energy. It's that between two peaks of one sample, with one Fermi level, in the limit of few defects. A defect that moves the Fermi level also moves all the peaks together, which isn't counted. A charged defect's own potential is counted, with no screening by free carriers or by a nearby defect of the other sign. The initial-state part is from the Kohn–Sham core level in the ground state, and the screening part is the rest, which is negative where the electrons screen the hole better than at the reference. The final state is the one that an SCF with a closed shell reached, and there are no satellites, widths or intensities. Few atoms lie beside a dilute defect, so a shift doesn't show that its peak could be seen. A small v is a vacancy.", "lab_check": "This method missed its lab check, whose mark was a mean miss of 25%. On 36 shifts of a host's atom with one or two known bonds changed, r²SCAN's mean miss was 0.63 eV, or 56% of the measured shifts' mean size (59% in HSE06 and 52% in PBEsol). Of the 34 that were measured at 0.3 eV or more, it gave 33 the right sign and 1 almost no shift, but it gave the smaller shift of Si–H in silicon the wrong sign. All are lines of O, C, Si, Ge or As, so no metal's line was checked, and none was measured at a lone defect in a bulk crystal. They are of the same bond at a surface, at an interface or in a film, where its strain, screening and charge differ. Our shift was too large in 13 of the 14 where our defect was charged (mostly O–H), and too small in 15 of the 22 where it was neutral. On 6 shifts between two forms of a guest, mostly in heavily doped or implanted samples, r²SCAN's mean miss was 2.55 eV (89%), with every sign right. Most of that miss is from two shifts in SiO₂ between forms of opposite charge, which it made about 2.5 times too large.", "known_error": "In our tests in r²SCAN, a cell about twice as large moved 35 shifts at 16 charged defects by a mean 0.02 eV (1.5% of their mean size) and at most 0.08, and 12 shifts at 6 neutral ones by a mean 0.04 eV (6%) and at most 0.15, at a deep defect in silicon. A cutoff of 600 eV with harder PAW files for the light elements moved 20 shifts by a mean 0.01 eV (0.7%). Like atoms' core levels in the perfect cells differ by up to 0.04 eV, and mostly by under 0.01, so a shift of under 0.1 eV means little. Searching 61 defects again, with three times the random moves, found a lower state at 7 of their 183 stable charges (4%).", "notes": ["Any electrons in the empty site are counted in its neighbours' Bader charges, and can be shared out unevenly among like atoms, so only their sum is reliable."], "lines": [{"line": "Li 1s", "atom": "Li1", "which": "the defect's own Li", "neighbours_in_r²SCAN": "5 O at 1.95 to 2.22 Å", "Bader_charge_in_r²SCAN_e": 0.86, "against": "the line of Li_Ga(-2) in the same crystal", "shift_eV": {"r²SCAN": 0.33, "HSE06": 0.32, "PBEsol": 0.3}, "agreement_between_methods": "The three methods agree on the sign. They span 0.03 eV, or 9% of their mean size.", "parts_in_r²SCAN_eV": {"initial_state": 0.42, "screening": -0.09}, "alignment_and_images_included_in_r²SCAN_eV": -0.02, "reference_sites_in_r²SCAN": [{"neighbours": "6 O at 1.98 to 2.26 Å", "Bader_charge_e": 0.87}]}, {"line": "O 1s", "atom": "O6", "which": "the O whose bonds the defect changes most, or one of several such, which is on or near a site of its own, 2.0 Å from the nearest part of the defect", "neighbours_in_r²SCAN": "2 Ga at 1.79 to 1.87 Å and 1 Li at 1.96 Å", "Bader_charge_in_r²SCAN_e": -1.32, "against": "the line of O on the same kind of site in the perfect crystal", "shift_eV": {"r²SCAN": -1.53, "HSE06": -1.57, "PBEsol": -1.48}, "shift_from_the_mean_line_of_all_its_sites_eV": {"r²SCAN": -1.76, "HSE06": -1.8, "PBEsol": -1.7}, "agreement_between_methods": "The three methods agree on the sign. They span 0.09 eV, or 6% of their mean size.", "parts_in_r²SCAN_eV": {"initial_state": -1.57, "screening": 0.04}, "alignment_and_images_included_in_r²SCAN_eV": -0.69, "reference_sites_in_r²SCAN": [{"share": 0.33, "neighbours": "4 Ga at 1.87 to 2.08 Å", "Bader_charge_e": -1.31, "shift_from_the_mean_eV": 0.1}, {"share": 0.33, "neighbours": "3 Ga at 1.84 to 1.94 Å", "Bader_charge_e": -1.3, "shift_from_the_mean_eV": 0.12}, {"is_this_atom's": true, "share": 0.33, "neighbours": "3 Ga at 1.84 to 1.94 Å", "Bader_charge_e": -1.3, "shift_from_the_mean_eV": -0.22}]}, {"line": "Ga 2p", "atom": "Ga2", "which": "the Ga whose bonds the defect changes most, or one of several such, which is on or near a site of its own, 1.6 Å from the nearest part of the defect", "neighbours_in_r²SCAN": "3 O at 1.90 to 1.95 Å and 1 Ga at 2.46 Å", "Bader_charge_in_r²SCAN_e": 1.3, "against": "the line of Ga on the same kind of site in the perfect crystal", "shift_eV": {"r²SCAN": -0.98, "HSE06": -1.01, "PBEsol": -0.93}, "shift_from_the_mean_line_of_all_its_sites_eV": {"r²SCAN": -0.93, "HSE06": -0.96, "PBEsol": -0.87}, "agreement_between_methods": "The three methods agree on the sign. They span 0.08 eV, or 8% of their mean size.", "parts_in_r²SCAN_eV": {"initial_state": -0.56, "screening": -0.42}, "alignment_and_images_included_in_r²SCAN_eV": -0.69, "reference_sites_in_r²SCAN": [{"is_this_atom's": true, "share": 0.5, "neighbours": "4 O at 1.84 to 1.87 Å", "Bader_charge_e": 1.91, "shift_from_the_mean_eV": 0.04}, {"share": 0.5, "neighbours": "6 O at 1.94 to 2.08 Å", "Bader_charge_e": 2.0, "shift_from_the_mean_eV": -0.04}]}], "structure_in_r²SCAN": {"shape": "One Li lies on a 6-fold site of Ga, with 5 O at 1.95 to 2.22 Å. A 3-fold site of O is empty, 2.18 Å from the Li. Of the host's other atoms, these have drawn together: Ga–Ga from 3.04 to 2.46 Å. The empty site of O is of kind 2 of 3, which has 3 Ga at 1.84 to 1.94 Å in the perfect crystal. The site of Ga that holds Li is of kind 2 of 2, which has 6 O at 1.94 to 2.07 Å in the perfect crystal.", "largest_force_eV_per_Å": 0.02, "triplet_above_the_closed_shell_at_this_structure_and_k_point_eV": 3.18, "nearest_and_most_shifted_atoms": {"columns": "atom, x, y and z (Å from the defect's middle), Bader charge (e), and initial-state shift (eV; Ga 2p, Li 1s and O 1s) from its own site in the perfect crystal, or for one of the defect's own atoms from its reference", "rows": ["Li1 1.078 0.000 0.147 +0.86 +0.42", "Ga2 -1.989 1.229 -0.430 +1.30 -0.56", "Ga3 -1.991 -1.228 -0.427 +1.31 -0.56", "O4 2.839 0.001 0.978 -1.32 -1.37", "O5 1.283 -1.561 -1.014 -1.32 -1.56", "O6 1.284 1.559 -1.016 -1.32 -1.57", "O7 0.692 1.604 1.621 -1.32 -1.29", "O8 0.689 -1.606 1.625 -1.32 -1.30", "O9 -1.636 -0.008 2.522 -1.31 -0.49", "O10 -1.099 2.883 -0.160 -1.29 -0.70", "O11 -1.106 -2.885 -0.156 -1.29 -0.70", "Ga12 0.828 2.938 0.169 +1.99 -0.93", "Ga13 0.821 -2.939 0.171 +1.99 -0.92", "O14 -2.547 -1.508 -2.218 -1.30 -0.79", "O15 -2.547 1.509 -2.219 -1.30 -0.80", "Ga16 2.534 -1.491 2.254 +2.00 -0.83", "Ga17 0.731 1.520 -2.717 +1.89 -0.84"]}, "references": {"Li_Ga(-2)": "One Li lies on a 6-fold site of Ga, with 6 O at 1.98 to 2.26 Å. The site of Ga that holds Li is of kind 2 of 2, which has 6 O at 1.94 to 2.07 Å in the perfect crystal."}, "primitive_cell_Å": ["0.0000 3.0398 0.0000", "-1.3888 0.0000 5.6410", "6.1283 -1.5199 0.0022"], "supercell_matrix": [[-2, -2, -1], [-4, 1, 0], [1, -1, -2]], "nearest_image_Å": 12.6}, "run_times": ["r²SCAN relaxation in VASP, with core levels and a triplet's single point, 2 runs (169 to 170 atoms): 1,922 to 2,782 s each on 16 vCPUs (AMD EPYC).", "r²SCAN relaxation of the perfect cell in VASP, with core levels (170 atoms): 1,010 s on 16 vCPUs (AMD EPYC).", "r²SCAN single point in VASP, and its Bader charges in critic2, 3 runs (169 to 170 atoms): 490 to 624 s each on 16 vCPUs (AMD EPYC, Intel Xeon).", "r²SCAN single points without a core hole and with each, in VASP, from a semilocal warm-up, 4 runs (169 to 170 atoms): 1,488 to 2,180 s each on 16 vCPUs (AMD EPYC, Intel Xeon).", "HSE06 single point without a core hole, in VASP, from a semilocal warm-up, 3 runs (169 to 170 atoms): 1,839 to 2,828 s each on 16 vCPUs (AMD EPYC, Intel Xeon).", "HSE06 single point with a core hole, in VASP, from a semilocal warm-up, 9 runs (169 to 170 atoms): 2,048 to 2,904 s each on 16 vCPUs (AMD EPYC, Intel Xeon).", "PBEsol single points without a core hole and with each, in VASP, from a semilocal warm-up, 4 runs (169 to 170 atoms): 421 to 1,056 s each on 16 vCPUs (AMD EPYC).", "PBEsol single point without a core hole, in VASP, from a semilocal warm-up (170 atoms): 371 s on 16 vCPUs (AMD EPYC)."]}